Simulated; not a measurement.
{"formula": "K3Tb(PO4)2", "space_group": "P2_1/m", "property": "lattice thermal conductivity", "of": {"temperature_K": 300}, "method": {"name": "the phonons' Boltzmann equation with three-phonon, four-phonon and isotope scattering, and wave-like tunnelling between branches, on forces from r²SCAN", "program": "Our DFT code, and phono3py 4.13, with our own scripts for the force constants, the four-phonon rates and the isotopes' scattering", "known_error": "In our test of r²SCAN near 300 K on 44 crystals that are bonded in three dimensions, it lay typically 13% above single crystals' measured values and 50% above polycrystals', and one in ten was off by a factor of 2. Our first tests had four-phonon rates from the quartic constants alone. With this record's method, on r²SCAN's or r²SCAN+rVV10's forces from our DFT code, 68 crystals' conductivities near 300 K lay a median of 12% above their measured values, and missed them by a factor of 1.3 on average. Most of those have no molecular ion."}, "notes": ["The conductivity is a mean over directions, for the perfect lattice as it is at 0 K, whether or not that survives to this temperature.", "The force constants were fitted to the forces in 70 randomly displaced supercells, with Born charges found by perturbation theory in our DFT code with r²SCAN.", "The strongest bonds set the cubic forces' share, which says little of a loosely held atom.", "The carriers' medians are weighted by the heat that each mode carries, and that of the free path needn't be the product of the other two. These medians follow whichever modes still carry the heat, so more scattering can raise them.", "Branches are counted from the lowest at each wavevector.", "The phonons' mesh has 175 wavevectors, and a listed mode's share of the heat is that of all its equivalent wavevectors together. The modes nearest Γ also stand for the longer waves that the mesh misses, so their shares, and those of the lowest frequencies, depend on the mesh.", "Tunnelling between branches is in the conductivity, and is left out of the shares of the heat and of the medians.", "The 4f levels of Tb, which scatter phonons and hold heat in a real crystal, are left out.", "An element's sites are numbered in the order in which the structure lists them.", "Wavevectors q are in the reciprocal axes of the conventional cell.", "Our tests of these vibrations against measurement had no crystal with a partly filled 4f shell in the core.", "The remaining notes are on the crystal's structure and ground state.", "Tb is calculated as trivalent, with its 4f electrons held in the core, so their moment and levels are left out. Its PAW file is pslibrary's, regenerated with an added f projector that was set by agreement with VASP.", "Tb's filled 4f level can really lie above the anions' bands, and narrow the gap greatly.", "The gap in r²SCAN is usually too narrow, unless a real 4f level lies inside it."], "values": {"conductivity_W_per_m_K": 1.4, "conductivity_by_axis_W_per_m_K": {"a": 1.1, "b": 1.7, "c": 1.4}, "isotopically_pure_conductivity_W_per_m_K": 1.4, "conductivity_in_100_nm_grains_W_per_m_K": 1.3, "conductivity_by_axis_within_one_100_nm_grain_W_per_m_K": {"a": 0.97, "b": 1.6, "c": 1.2}, "frequency_below_which_heat_is_carried_in_100_nm_grains_cm-1": {"50%": 57, "90%": 198}, "percent_of_heat_by_the_lowest_three_branches_in_100_nm_grains": 61, "lattice_thermal_diffusivity_mm2_per_s": 0.66, "isochoric_heat_capacity_MJ_per_m3_K": 2.16, "heat_carriers": {"median_free_path_nm": 9.9, "median_speed_km_per_s": 2.6, "median_lifetime_ps": 3.6, "percent_of_heat_capacity_that_carries_half_the_heat": 0.86}, "frequency_below_which_heat_is_carried_cm-1": {"50%": 54, "90%": 180}, "percent_of_heat_by_frequency_cm-1": {"0 to 50": 43, "50 to 100": 35, "100 to 150": 8, "150 to 200": 6, "200 to 250": 2, "250 to 300": 2, "over 300": 5}, "percent_of_heat_by_branch": {"1": 21, "2": 26, "3": 19, "4": 7, "5": 2, "6": 3, "7 to 84": 23}, "modes_that_carry_the_most_heat": [{"branch": 3, "at": "q = (0, 0, 1/5)", "equivalent_wavevectors": 2, "frequency_cm-1": 43, "speed_km_per_s": 5.8, "lifetime_ps": 9.5, "percent_of_heat": 5.1}, {"branch": 3, "at": "q = (1/5, 0, 0)", "equivalent_wavevectors": 2, "frequency_cm-1": 43, "speed_km_per_s": 4.3, "lifetime_ps": 6.1, "percent_of_heat": 2.6}, {"branch": 2, "at": "q = (0, 0, 1/5)", "equivalent_wavevectors": 2, "frequency_cm-1": 20, "speed_km_per_s": 2.9, "lifetime_ps": 20, "percent_of_heat": 2.6}, {"branch": 3, "at": "q = (0, 1/7, 0)", "equivalent_wavevectors": 2, "frequency_cm-1": 44, "speed_km_per_s": 4.6, "lifetime_ps": 5.7, "percent_of_heat": 2.6}, {"branch": 2, "at": "q = (0, 1/7, 0)", "equivalent_wavevectors": 2, "frequency_cm-1": 24, "speed_km_per_s": 2.9, "lifetime_ps": 14, "percent_of_heat": 2.6}, {"branch": 1, "at": "q = (0, 1/7, 1/5)", "equivalent_wavevectors": 4, "frequency_cm-1": 30, "speed_km_per_s": 2.8, "lifetime_ps": 9.3, "percent_of_heat": 2.5}, {"branch": 2, "at": "q = (0, 1/7, 1/5)", "equivalent_wavevectors": 4, "frequency_cm-1": 36, "speed_km_per_s": 3.2, "lifetime_ps": 7.0, "percent_of_heat": 2.4}, {"branch": 2, "at": "q = (1/5, 0, 0)", "equivalent_wavevectors": 2, "frequency_cm-1": 26, "speed_km_per_s": 2.7, "lifetime_ps": 13, "percent_of_heat": 2.2}], "heat_capacity_weighted_anharmonic_linewidth_percent_of_frequency": 2.6, "cubic_forces_at_classical_thermal_displacements_percent_of_harmonic": 14, "four_phonon_percent_of_heat_carrying_phonons_scattering": 8, "tunnelling_percent_of_conductivity": 21}, "structure": {"cell": {"a": 7.377, "b": 5.62, "c": 9.381, "beta": 90.78}, "sites": [["K", "2e", 0.0052, 0.25, 0.1906], ["K", "2e", 0.2983, 0.25, 0.9185], ["K", "2e", 0.8649, 0.25, 0.5898], ["Tb", "2e", 0.5064, 0.25, 0.2899], ["P", "2e", 0.3133, 0.25, 0.5732], ["P", "2e", 0.73, 0.25, 0.9108], ["O", "2e", 0.2177, 0.25, 0.4252], ["O", "2e", 0.5175, 0.25, 0.5431], ["O", "2e", 0.6723, 0.25, 0.0687], ["O", "2e", 0.9359, 0.25, 0.8978], ["O", "4f", 0.2602, 0.026, 0.6587], ["O", "4f", 0.3489, 0.5262, 0.1641]], "relaxed_in": "r²SCAN", "starting_structure": "a measured one from the Crystallography Open Database"}, "ground_state": {"method": "r²SCAN", "program": "our DFT code", "energy_above_hull_meV_per_atom": 0, "magnetic_order_without_4f_moments": "none"}, "notes_on_the_results": {"notes": ["The isotopes' scattering is by Tamura's formula, with each atom's density of modes from our own sum over 11,904 wavevectors, in place of phono3py's widths.", "The four-phonon rates are our own sum of the golden rule. Beside the quartic constants, their amplitude has the cubic ones in second order, which cancel much of the quartic term where stiff bonds swing.", "Resonances, which the three-phonon rates already count, are subtracted from the four-phonon ones, and a rate that then falls below zero is set to zero.", "The conductivity would be 8% higher without four-phonon scattering, and 1% lower in the relaxation-time approximation.", "Our own correction for the longest sound waves, which phono3py's mesh samples poorly, gives 13% of the conductivity.", "The grains' walls are taken to scatter every phonon. The conductivity in grains includes 0.30 W/(m K) of tunnelling, which was calculated again with the walls' scattering added to the modes' widths. The values by axis within one grain include tunnelling.", "Tunnelling isn't calculated again for the mean values without four-phonon scattering and with one isotope of each element, but is held at 0.29 W/(m K).", "By the fitted force constants, the lowest optical mode at Γ is 44 cm⁻¹, moving the atoms mostly along b, with 71% of its kinetic energy on O (47% on O2 and 20% on O5) and 13% on Tb; and the lowest mode of the waves that double the cell, at q = (0, 0, 1/2), is 38 cm⁻¹, moving the atoms mostly along b, with 49% of its kinetic energy on Tb, 24% on O and 17% on K (11% on K2). Under 40 cm⁻¹ the fit can be off by tens of cm⁻¹, and can hide a weak instability. A mode can be low because its atoms are heavy, so these shares needn't show which atom is held most loosely.", "A separate calculation of its harmonic spectrum, by frozen waves, found no imaginary mode at its own wavevectors."]}, "run_times": {"this_property": ["Drawing of randomly displaced supercells: 3 s on 4 vCPUs (AMD EPYC).", "Our DFT code, r²SCAN single point, 74 runs: from 8 s (84 atoms, 3 k-points) to 44 s (140 atoms, 4 k-points) on 16 vCPUs, summing to 23 min.", "Our DFT code, r²SCAN DFPT permittivity and Born charges with their ground state (28 atoms, 24 k-points): 14 min on 4 vCPUs (Intel Xeon Platinum 8375C).", "phono3py and our own script, phonon Boltzmann transport with three-phonon scattering and randomly sampled four-phonon processes, after a fit of force constants to given forces (28 atoms, 175 three-phonon q-points): 14 min on 16 vCPUs (AMD EPYC).", "Together these used 11 vCPU-hours."]}}